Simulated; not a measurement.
{"formula": "Ba3Ca", "space_group": "Immm", "property": "magnetic moments under pressure", "method": {"name": "r²SCAN, from cells of slightly less and more volume with the shape and atoms relaxed, at 0 K", "program": "dft", "known_error": "In our tests of r²SCAN on three strongly magnetic metals, the net moment's fall with pressure was within 12% of the measured one in two of them, but three times too small in YFe₂, and in 29 crystals whose d ln m/d ln V was 1 or more, another meta-GGA found no magnetic order in half, and typically differed by a factor of two in the rest."}, "caution": "The crystal's structure or ground state is in some doubt; see the notes after the results.", "values": {"log_moment_slope_with_log_volume": null, "hydrostatic_bulk_modulus_GPa": null}, "structure": {"cell": {"a": 4.91, "b": 6.953, "c": 14.089}, "sites": [["Ba", "2a", 0, 0, 0], ["Ba", "4j", 0.5, 0, 0.2638], ["Ca", "2c", 0.5, 0.5, 0]], "relaxed_in": "r²SCAN", "starting_structure": "a calculated one from the Alexandria database"}, "ground_state": {"method": "r²SCAN", "program": "dft", "energy_above_hull_meV_per_atom": 1, "magnetic_order": "antiferromagnetic", "kind_of_order_is_decided_in_this_method": false}, "notes_on_the_results": {"notes": ["The moments end in another state, even with no strain, so the numbers that follow may be far off, and don't count as results. With 2% less and more volume (steps of 0.02 in ln V), and the shape and atoms relaxed, in the same magnetic order, the pressure changes by +0.21 and −0.19 GPa, which is a bulk modulus of 10.0 GPa. Each 1% of volume changes a by 0.27%, b by 0.40% and c by 0.33%. The integral of the spin density's size, which is 0.62 μB per atom, changes by −0.19% when squeezed and by +0.13% when stretched, so d ln m/d ln V is 0.08.", "The remaining notes are on the crystal's structure and ground state.", "The magnetic order is undecided, since the lowest states are too close to rank with confidence. Only some starts reach its moments, and DFT often gives such a metal moments that the real one lacks, so this one's may not be real.", "In its magnetic order, a distortion strains the crystal by up to 0.8%, which is averaged out in the structure that is given."]}, "run_times": {"this_property": ["r²SCAN relaxation in a fixed cell, 9 runs (8 atoms, 200 k-points, spin-polarised): from 38 s to 77 s (both of those: 1 step) on 16 vCPUs (Intel Xeon), summing to 8.9 min."]}}